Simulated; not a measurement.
{"formula": "CuHg2AlTe4", "space_group": "Pmn2_1", "property": "point defect", "of": {"defect": "Mg on Al's site"}, "method": {"name": "HSE06 supercell at one k-point, with the atoms held where r²SCAN+rVV10 left them after a search in PBEsol, and corrected for its size", "program": "VASP 6.6.1, with our DFT code for the band gap and the permittivities, and pydefect 0.10.1 for the correction"}, "notes": ["Charges from +1 to −1 were calculated, in a supercell of 48 atoms whose images lie 10.6 Å apart. There, at one mean-value k-point, away from Γ, VASP relaxed eight defect structures with PBEsol, and then, with r²SCAN+rVV10, the best at each charge that the defect held. A relaxation stops, often at its first step in the second functional, once it is predicted to gain under 4 meV more in the first or 8 meV in the second, and that gain is counted. One that runs out of steps may have up to 50 meV left. The size correction (after Kumagai and Oba) uses a static permittivity of 13.6 to 15.5 by axis, from our DFT code's perturbation theory with r²SCAN. That functional gives this crystal a direct gap of only 0.54 eV, so the permittivity is a rough one, from a coarse k-mesh that avoids the points of high symmetry.", "Only the nearest neighbours are listed, so longer bonds may be left out.", "A shallow level's depth isn't the hybrid's own, since the model takes its mass and permittivity from the study in r²SCAN.", "The remaining notes are on the crystal's structure and ground state.", "The ground state's two gaps alone don't show whether spin–orbit coupling has inverted the bands.", "r²SCAN+rVV10 puts Cu's and Ag's filled d levels too high, so such a compound's gap is typically 0.6 to 1.1 eV too narrow, and can close.", "With spin–orbit coupling a gap in r²SCAN+rVV10 is usually too narrow, unless the bands are inverted, so it needn't be nearer the real one than the gap without."], "caution": "Some of these results are doubtful; see the notes after them.", "structure": {"cell": {"a": 8.758, "b": 7.67, "c": 7.291}, "sites": [["Cu", "2a", 0, 0.1577, 0], ["Hg", "4b", 0.2475, 0.3282, 0.4918], ["Al", "2a", 0, 0.8324, 0.4999], ["Te", "2a", 0, 0.1446, 0.6475], ["Te", "2a", 0, 0.8524, 0.1398], ["Te", "4b", 0.244, 0.3191, 0.1053]], "relaxed_in": "r²SCAN+rVV10", "starting_structure": "a calculated one from the Alexandria database"}, "values": {"host_band_gap_eV": 1.01, "stable_charges": [0, -1], "transition_levels": [{"charges": "0/-1", "above_valence_band_eV": 0.03, "below_conduction_band_eV": 0.98, "kind": "shallow acceptor"}]}, "ground_state": {"method": "r²SCAN+rVV10", "program": "our DFT code", "energy_above_hull_meV_per_atom": 7, "magnetic_order": "none"}, "notes_on_the_results": {"notes": ["VASP then ran HSE06 on two of the defect's structures and on the perfect cell, with the atoms held. Those are the states that were stable in r²SCAN or might become so, and the hybrid hasn't tested any other charge. The valence-band top is the perfect cell's highest level, moved by r²SCAN's step from its k-point to the true top, and the gap of 1.0 eV is HSE06's by our DFT code. These values leave out spin–orbit coupling, which narrows the ground state's gap by 0.19 eV.", "As the Fermi level rises through the gap, the defect's charge goes from 0 to −1. (0/−1) is shallow: no deeper state of its hole was found, and a hydrogen-like model with a calculated band mass of 0.52 free-electron masses binds it by roughly 0.033 eV. No positive state was found to be stable in the gap.", "Counting from the valence-band top, the study from r²SCAN+rVV10's energies, in the same gap, has (0/−1) shallow, about 0.033 eV from the valence-band top by a hydrogen-like model.", "At a charge of −1, it has 4 Te at 2.74 Å, where Al had 4 Te at 2.63 Å.", "In HSE06 some of the charge is in a band at a charge of 0, so that state is left out.", "These further numbers aren't settled. A state at a charge of 0 isn't counted, since some of the charge is in a band. If it is counted, then by HSE06's own states, at 0 and −1, (0/−1) lies 0.07 eV above the valence-band top. The energy of so spread a hole depends on the cell. At its one k-point, the perfect crystal's highest filled level lies 0.17 eV below the valence-band top, and the hole gains up to 0.09 eV by exchange with itself."], "on_the_method": {"known_error": "Only two deep acceptors' levels were checked, which were 0.06 and 0.13 eV deeper than measured."}}, "run_times": {"this_property": ["Our DFT code, r²SCAN single point, 2 runs (16 atoms): 10 s (24 k-points) and 51 s (96 k-points) on 4 vCPUs.", "Our DFT code, r²SCAN single point with band energies, 2 runs (16 atoms): 12 s (54 k-points, bands at 4 k-points) and 19 s (48 k-points, bands at 74 k-points) on 16 vCPUs (Intel Xeon).", "Our DFT code, r²SCAN single point with band energies (16 atoms, 48 k-points, bands at 4 k-points): 52 s on 4 vCPUs (Intel Xeon Platinum 8488C).", "Our DFT code, HSE06 single point with band energies (16 atoms, 36 k-points, bands at 1 k-point): 3.7 min on 32 vCPUs (Intel Xeon).", "Our DFT code, HSE06 single point (16 atoms, 36 k-points): 1.9 min on 32 vCPUs (Intel Xeon).", "Our DFT code, r²SCAN DFPT permittivity and Born charges with their ground state (16 atoms, 3×3×3 k-mesh): 8.8 min on 16 vCPUs (AMD EPYC).", "Our DFT code, r²SCAN DFPT Γ-point phonons with their ground state (16 atoms, 3×3×3 k-mesh): 1.7 h on 16 vCPUs (AMD EPYC).", "pydefect, finite-size charge corrections, 8 runs: 2 to 3 s each on 4 vCPUs (Intel Xeon), summing to 17 s.", "Its runs, timed or not, include those on the perfect crystal, and the semilocal search for the defect's structures."]}}